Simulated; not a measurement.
{"formula": "KPd2Sb2", "space_group": "C2/m", "property": "electric field gradients and quadrupole couplings", "method": {"name": "r²SCAN+rVV10", "program": "our DFT code", "known_error": "In our tests on 74 crystals, 83 quadrupole couplings of various elements lay typically 10% from the measured ones, and within 25% four times in five, though small ones can be far off."}, "notes": ["The gradients are for atoms at rest. Vzz is the tensor's principal value of largest size. A coupling is the size of eQVzz/h, for the isotope's tabulated quadrupole moment Q (Stone, IAEA, INDC(NDS)-0833, 2021).", "Spin–orbit coupling is left out, which can move the gradients at and beside Sb. In our tests it moved some heavy elements' by next to nothing, and Bi's in Bi₂Se₃ by over half.", "The gradient at Pd is what is left of large parts that cancel. In our repeats of gradients over 0.3 × 10²¹ V/m² that passed our other checks, our DFT code's and VASP's sizes differed by over a quarter at 3 of 36 sites of Pd and 12 of 55 of Pt."], "caution": "Some of these results are doubtful; see the notes after them.", "structure": {"cell": {"a": 6.236, "b": 7.039, "c": 6.174, "beta": 115.92}, "sites": [["K", "2a", 0, 0, 0], ["Pd", "4h", 0, 0.205, 0.5], ["Sb", "4i", 0.3899, 0, 0.7072]], "relaxed_in": "r²SCAN+rVV10", "starting_structure": "a calculated one from the Alexandria database"}, "values": {"sites": {"K": {"Vzz_1e21_V_per_m2": -1.48, "asymmetry": 0.63, "isotope": "39K", "quadrupole_coupling_size_MHz": 2.16, "highest_NQR_line_MHz": 1.15}, "Pd": {"Vzz_1e21_V_per_m2": 4.25, "asymmetry": 0.83, "isotope": "105Pd", "quadrupole_coupling_size_MHz": 67.9, "highest_NQR_line_MHz": 18.5}, "Sb": {"Vzz_1e21_V_per_m2": 22.4, "asymmetry": 0.03, "Vzz_axis": "at 82° to its shortest bond (to Pd)", "isotope": "121Sb", "quadrupole_coupling_size_MHz": 294, "highest_NQR_line_MHz": 88.1}}}, "ground_state": {"method": "r²SCAN+rVV10", "program": "our DFT code", "energy_above_hull_meV_per_atom": 1, "magnetic_order": "none"}, "notes_on_the_results": {"notes": ["By Löwdin's projections, Sb's p orbital along the axis of Vzz holds 1.03 electrons, and the two across it 1.25 each on average. These counts move charge from anions to cations, so they compare only between sites with like neighbours, and to about 0.03 electron. In our tests such counts followed large changes of a gradient, but not always those of about 10%.", "At K and Pd, a coarser mesh of k-points may change the gradient by up to a quarter, or by 0.04 × 10²¹ V/m² where it is small.", "Where the asymmetry is near 1, Vzz's sign and axis say little."]}, "run_times": {"this_property": ["Our DFT code, r²SCAN+rVV10 single point with electric field gradients, 2 runs (5 atoms): 6 s (1,600 k-points) and 11 s (3,456 k-points) on 16 vCPUs (AMD EPYC).", "Our DFT code, r²SCAN+rVV10 single point (5 atoms, 768 k-points): 5 s on 16 vCPUs (AMD EPYC).", "Together these used 5.9 vCPU-minutes."]}}